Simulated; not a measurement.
{"formula": "Ga2SbP", "space_group": "I-42d", "property": "point defect", "of": {"defect": "Sb on P's site"}, "method": {"name": "r²SCAN supercell at one k-point, searched from several starting structures in PBEsol, corrected for its size, and set against HSE06's band edges", "program": "VASP 6.6.1, with our DFT code for the band edges and the permittivity, and pydefect 0.10.1 for the correction"}, "notes": ["An electron that might trap itself beside it wasn't sought. Only the nearest neighbours are listed, so longer bonds may be left out.", "The remaining notes are on the crystal's structure and ground state.", "The gap in r²SCAN is typically 20 to 30% too narrow, by our tests.", "With spin–orbit coupling a gap in r²SCAN is usually too narrow, so it needn't be nearer the real one than the gap without."], "caution": "Some of these results are doubtful; see the notes after them.", "structure": {"cell": {"a": 5.795, "c": 11.494}, "sites": [["Ga", "8d", 0.2872, 0.25, 0.125], ["Sb", "4a", 0, 0, 0], ["P", "4b", 0, 0, 0.5]], "relaxed_in": "r²SCAN", "starting_structure": "a calculated one from the Alexandria database"}, "values": {"host_band_gap_eV": 1.6, "stable_charges": [0], "transition_levels": [], "formation_energy_with_fermi_level_at_valence_band_top_eV": {"0": 0.21}, "formation_energy_with_fermi_level_in_mid_gap_eV": 0.21, "growth_for_these_energies": {"favours_the_defect": "most", "chemical_potentials_from_elements_at_0_K_eV": {"Sb": 0.0, "P": -0.58}, "in_equilibrium_with": ["the phases into which the crystal would decompose, in its place", "solid GaP from the Materials Project", "solid GaSb from the Materials Project"]}}, "ground_state": {"method": "r²SCAN", "program": "our DFT code", "energy_above_hull_meV_per_atom": 37, "magnetic_order": "none"}, "notes_on_the_results": {"notes": ["Charges from +2 to −2 were calculated, in a supercell of 48 atoms whose images lie 10.8 Å apart. There, at one mean-value k-point, away from Γ, VASP relaxed 15 defect structures with PBEsol, and then, with r²SCAN, the best at each charge that the defect held. A relaxation stops, often at its first step in the second functional, once it is predicted to gain under 4 meV more in the first or 8 meV in the second, and that gain is counted. One that runs out of steps may have up to 50 meV left. The size correction (after Kumagai and Oba) uses a static permittivity of 14.0.", "Aligned by the mean electrostatic potential, HSE06's valence-band top lies 0.19 eV below r²SCAN's, and its conduction-band bottom 0.19 eV above r²SCAN's, whose gap is 1.21 eV with the supercell's settings. These values leave out spin–orbit coupling, which narrows the ground state's gap by 0.10 eV. Unless it is said below, a deep level stays put while those edges move, so its depth changes by that edge's shift.", "The defect is neutral at every Fermi level, with no level in the gap.", "At a charge of 0, it has 4 Ga at 2.59 Å, where P had 4 Ga at 2.38 Å.", "These energies put the crystal 37 meV per atom above its competing phases of other formulas, so it is taken as level with them, which narrows the chemical potentials' range or fixes them."], "on_the_method": {"known_error": "This sort of defect wasn't checked systematically, but donors' levels deeper than 0.1 eV were 0.4 eV from measured ones on average, and anion vacancies' 0.6 eV; formation energies were 0.5 eV off for Schottky and Frenkel pairs, nearly all in halides, and a like calculation of neutral oxygen vacancies was 0.8 eV off."}}, "run_times": {"this_property": ["Our DFT code, r²SCAN single point (8 atoms, 75 k-points): 10 s on 4 vCPUs (Intel Xeon Platinum 8259CL).", "Our DFT code, HSE06 single point with band energies (8 atoms, 75 k-points, bands at 3 k-points): 62 s on 16 vCPUs (Intel Xeon).", "Our DFT code, r²SCAN single point with band energies (8 atoms, 5×5×5 k-mesh, bands at 4 k-points): 13 s on 4 vCPUs (Intel Xeon Platinum 8259CL).", "Our DFT code, r²SCAN DFPT Γ-point phonons, permittivity and Born charges with their ground state (8 atoms, 147 k-points, 9×9×9 k-mesh for the density and further k-points of its own for the field's response): 66 s on 16 vCPUs (AMD EPYC).", "pydefect, finite-size charge corrections, 12 runs: 2 to 3 s each on 4 vCPUs (Intel Xeon), summing to 27 s.", "Its runs, timed or not, include those on the perfect crystal, and any on an element, but not those behind its hull of competing phases."]}}